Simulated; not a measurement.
{"formula": "CaMoO4", "space_group": "I4_1/a", "property": "the elastic constants, and the bulk, shear and Young's moduli", "method": {"name": "small strains, starting from the crystal as relaxed in r²SCAN", "program": "our DFT code", "run_in": "r²SCAN", "as_run": ["Our DFT code strained the relaxed crystal, in r²SCAN."], "in_general": "The cell is strained slightly along each independent direction, its atoms are relaxed, and the elastic constants are read from the stresses, in the ground state's own method and magnetic order. The moduli are Hill's means for a dense polycrystal at 0 K. They say how a perfect crystal gives at first, and nothing of when it yields or breaks. Our DFT code, VASP or ABINIT gives the forces and stresses, and our own scripts fit the constants to them. Outside our DFT code they also relax the atoms, and they correct VASP's stress for its cutoff."}, "notes": ["Our DFT code strained the relaxed crystal, in r²SCAN."], "values": {"bulk_modulus_in_GPa": 85, "shear_modulus_in_GPa": 41, "Young's_modulus_in_GPa": 105}, "structure": {"origin_choice": 2, "cell": {"a": 5.226, "c": 11.383}, "sites": [["Ca", "4a", 0, 0.25, 0.125], ["Mo", "4b", 0, 0.25, 0.625], ["O", "16f", 0.1506, 0.0075, 0.7097]], "relaxed_in": "r²SCAN", "starting_structure": "a measured one from the Crystallography Open Database"}, "notes_on_the_results": {"notes": ["Elastic constants in GPa (atoms relaxed under strains of about 1%, x along a and y in the plane of a and b): C₁₁ = 152, C₁₂ = 65.2, C₁₃ = 50.1, C₃₃ = 132, C₄₄ = 36.9, C₆₆ = 46.1, C₁₆ = −14.9.", "A polycrystal, by Hill's mean: bulk modulus 84.6 GPa, shear modulus 40.8 GPa, Young's modulus 105 GPa, Poisson's ratio 0.29."]}, "run_times": {"this_calculation": ["Our DFT code, r²SCAN relaxation in a fixed cell for the elastic constants, 4 runs (12 atoms, 128 k-points): from 17 s (5 steps) to 1.7 min (6 steps) on 16 vCPUs (Intel Xeon), summing to 3.6 min.", "Our DFT code, r²SCAN relaxation in a fixed cell for the elastic constants (12 atoms, 128 k-points, 2 steps): 13 s on 4 vCPUs (Intel Xeon).", "Together these used 58 vCPU-minutes."]}}